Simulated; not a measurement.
{"material": "amorphous Si₈₂Ge₁₀Ca₈ oxide", "nominal_atomic_percent": {"Ca": 2.74, "Ge": 3.42, "O": 65.75, "Si": 28.08}, "how_its_cells_were_made": "The learned potential PET-MAD-S 1.6 cooled 6 melts of about 100 atoms (starting temperature 3900 to 4400 K) at 87 to 96 K/ps, with its pressure corrected to DFT's, to 45% of their starting temperature, and then to 300 K in a few ps. VASP, in r²SCAN+rVV10 without spin, then relaxed each glass's atoms and volume at 0 K. Springs kept the hot anions from pairing. So fast a quench leaves more disorder than a real glass has, and the composition may really crystallise or unmix.", "cells": 6, "density": {"method": "The volume that VASP's r²SCAN+rVV10 gave after the learned potential's quench.", "known_error": "It was 4% from the measured density (root mean square) in 45 oxide glasses and dense films.", "caution": "Some of these results are doubtful; see the notes after them.", "g_per_cm3": 2.47, "notes_on_the_results": {"caution": ["In cell 3, 10% of the volume lies over 2.2 Å from any atom, where another cell of this glass has 3%. Such holes can put the density, the conductivity and the dielectric constants far under a dense film's."]}}, "thermal_conductivity": {"method": "Calculated by the harmonic theory of Allen and Feldman, in r²SCAN+rVV10 without spin, by our plane-wave PAW DFT code. That relaxed each cell's atoms again at its volume, to 0.003 eV/Å, and found its force constants by perturbation theory, at 500 eV and Γ. They were interpolated to 4×4×4 wavevectors, with the long-ranged forces of the Born charges. A mode's diffusivity sums its couplings to the others by the heat flux, and we gave that sum's delta function a Gaussian's standard deviation of 1.4 to 1.5 meV, which is four spacings of the lower half of the modes. The modes have Bose–Einstein statistics, and the structure is frozen at every temperature. Anharmonicity, the long free paths of sound waves, any electrons' heat and a film's interfaces are left out.", "known_error": "It usually reads low, and it failed its check on films. For about 55 bulk oxide glasses at room temperature, it gave a median 0.8 of the measured value, and 0.65 to 1.1 for eight in ten. About a quarter of those were measured as diffusivities, which we multiplied by our own heat capacities. For 19 oxide and nitride films the median was 0.8 too, but that range was 0.5 to 1.6, and it predicted the changes between one laboratory's films no better than assuming none. In–Zn and In–Ga–Zn oxides read 0.45 to 0.75, and no oxide of Hf or Zr could be checked. Other temperatures are nearly unchecked, and the cold values can be much lower still, as Si₃N₄'s was at 100 K.", "numerical_tests": "In tests on three to fourteen oxide cells each, other k-points, a higher cutoff or HSE06 moved the value at 300 K by under 2%. Twice the atoms moved Al₂O₃'s by 2%, and SiO₂'s by −1 ± 8%. VASP's force constants, with our own sum, agreed within 3% in two cells.", "at_300_k_w_per_m_k": 0.856, "its_standard_error_over_the_cells": 0.02, "by_cell_at_300_k_w_per_m_k": {"1": 0.851, "2": 0.897, "3": 0.785, "4": 0.805, "5": 0.853, "6": 0.944}, "thermal_diffusivity_at_300_k_mm2_per_s": 0.499, "by_temperature_w_per_m_k": {"100 K": 0.448, "150 K": 0.61, "200 K": 0.72, "250 K": 0.798, "300 K": 0.856, "400 K": 0.936, "500 K": 0.986, "600 K": 1.02}}, "minimum_thermal_conductivity": {"method": "Cahill and Pohl's formula, for comparison, with the speeds of sound from Voigt's averages of VASP's r²SCAN+rVV10 elastic constants. For those a learned potential proposed how the ions follow a strain.", "known_error": "For about 75 oxides and nitrides, the value at 300 K was a median 1.0 times the measured one, and 0.7 to 1.6 for eight in ten. Such cells' Young's moduli average about a fifth under the measured ones, so the speeds are probably a tenth low.", "longitudinal_and_transverse_speeds_km_per_s": [5.43, 3.31], "at_300_k_w_per_m_k": 0.98, "at_high_temperature_w_per_m_k": 1.1}, "thermodynamics": {"method": "Our harmonic sums over the same r²SCAN+rVV10 modes of our DFT code, at constant volume.", "known_error": "They weren't checked against measurements. They leave out anharmonicity, expansion, the glass transition and the configurational entropy.", "heat_capacity_j_per_g_k": {"100 K": 0.259, "150 K": 0.4, "200 K": 0.517, "250 K": 0.614, "300 K": 0.695, "400 K": 0.818, "500 K": 0.902, "600 K": 0.959}, "vibrational_entropy_at_300_k_j_per_k_and_mole_of_atoms": 15.1, "zero_point_energy_mev_per_atom": 99.6}, "vibrations": {"method": "Our sums over the same harmonic r²SCAN+rVV10 modes and Allen–Feldman diffusivities of our DFT code, with the cells pooled. A participation ratio is 1 where all atoms share a mode's energy equally.", "known_error": "They weren't checked against measurements. In four cells of various glasses, VASP's wavenumbers agreed within about 5 cm⁻¹ (root mean square). So small a cell describes the lowest band poorly, and overstates a localised mode's participation ratio.", "columns": ["per cent of the modes", "their mean diffusivity in mm²/s", "per cent of the conductivity at 300 K", "their mean participation ratio at Γ", "per cent of the infrared intensity at Γ, by the Born charges of every cell"], "by_wavenumber_per_cm": {"0 to 100": [7.0, 0.872, 19.7, 0.42, 0.2], "100 to 200": [12.2, 0.765, 29.2, 0.46, 0.7], "200 to 300": [12.5, 0.558, 20.4, 0.46, 1.9], "300 to 400": [13.3, 0.4, 13.9, 0.47, 4.9], "400 to 500": [11.6, 0.295, 7.8, 0.41, 10.4], "500 to 600": [5.6, 0.239, 2.5, 0.35, 3.0], "600 to 700": [5.2, 0.265, 2.1, 0.31, 2.9], "700 to 800": [6.4, 0.233, 1.8, 0.28, 4.4], "800 to 900": [5.1, 0.122, 0.6, 0.18, 5.2], "900 to 1000": [4.0, 0.085, 0.2, 0.09, 15.9], "1000 to 1100": [8.9, 0.172, 0.8, 0.21, 36.9], "1100 to 1200": [6.6, 0.259, 0.7, 0.2, 12.0], "1200 to 1300": [1.5, 0.177, 0.1, 0.08, 1.6], "1300 to 1400": [0.1, 0.026, 0.0, null, 0.0]}}, "dielectric_response": {"method": "Perturbation theory in r²SCAN+rVV10 by our DFT code, on a shifted 2×2×2 mesh, with the ions' part from the harmonic modes at Γ. One soft mode can dominate that part in a cell, so these are medians over every cell.", "known_error": "These weren't themselves checked against measurements. In 356 oxide cells both constants were a median 2% above those of a method in VASP, whose static constant erred by about 25% against measured oxides. That one was 1.6 to 1.8 times too high for five of nine films with much La or Zr, and only 0.4 to 0.6 of the four highest measured constants, those of Nb₂O₅, SrTa₂O₆, LaLuO₃ and a bismuth borate.", "electronic_dielectric_constant": 2.28, "static_dielectric_constant": 4.7, "mean_born_charges_e": {"Ca": 2.31, "Ge": 3.19, "O": -1.64, "Si": 3.22}}, "run_times": ["r²SCAN+rVV10 relaxation, perturbation theory with a field and Allen–Feldman sums in our DFT code, 6 runs (99 to 102 atoms): 407 to 506 s each on 16 vCPUs (AMD EPYC)."]}